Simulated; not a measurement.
{"formula": "LaGaOS2", "space_group": "Pbcm", "property": "point defect", "of": {"defect": "Ga on La's site"}, "method": {"name": "r²SCAN supercell at one k-point, searched from several starting structures in PBEsol, corrected for its size, and set against HSE06's band edges", "program": "VASP 6.6.1, with our DFT code for the band edges and the permittivity, and pydefect 0.10.1 for the correction"}, "notes": ["Charges from +2 to −2 were calculated, in a supercell of 80 atoms whose images lie 11.6 Å apart. There, at one mean-value k-point, away from Γ, VASP relaxed 20 defect structures with PBEsol, and then, with r²SCAN, the best at each charge that the defect held. A relaxation stops, often at its first step in the second functional, once it is predicted to gain under 4 meV more in the first or 8 meV in the second, and that gain is counted. One that runs out of steps may have up to 50 meV left. The size correction (after Kumagai and Oba) uses a static permittivity of 16 to 33 by axis.", "An electron that might trap itself beside it wasn't sought. This Ga has no valence electron left to give once the defect's charge is 0, so at +2 the further holes are on the host's atoms. Only the nearest neighbours are listed, so longer bonds may be left out.", "The remaining notes are on the crystal's structure and ground state.", "A real form can lie above another if it is made at high pressure or temperature. DFT can also misrank two forms, as r²SCAN puts rutile above anatase, and hcp Co above bcc.", "The gap in r²SCAN is typically 20 to 30% too narrow, by our tests."], "caution": "Some of these results are doubtful; see the notes after them.", "values": {"stable_charges": null, "transition_levels": null, "formation_energy_with_fermi_level_at_valence_band_top_eV": null, "formation_energy_with_fermi_level_in_mid_gap_eV": null}, "structure": {"cell": {"a": 5.791, "b": 11.51, "c": 5.574}, "sites": [["La", "4d", 0.1501, 0.1075, 0.25], ["Ga", "4d", 0.4815, 0.8351, 0.25], ["O", "4c", 0.3758, 0.25, 0], ["S", "4d", 0.0999, 0.8452, 0.25], ["S", "4d", 0.3427, 0.5096, 0.25]], "relaxed_in": "r²SCAN", "starting_structure": "a calculated one from the Materials Project"}, "ground_state": {"method": "r²SCAN", "program": "our DFT code", "energy_above_hull_meV_per_atom": 13, "magnetic_order": "none"}, "notes_on_the_results": {"notes": ["The band edges are HSE06's, by our DFT code, 3.0 eV apart. Aligned by the mean electrostatic potential, HSE06's valence-band top lies 0.38 eV below r²SCAN's, and its conduction-band bottom 0.31 eV above r²SCAN's, whose gap is 2.36 eV with the supercell's settings. Unless it is said below, a deep level stays put while those edges move, so its depth changes by that edge's shift.", "The defect's levels aren't settled, since at a charge of +2 a run didn't finish or didn't settle.", "The study goes on without counting those runs of the defect, so none of the numbers below is settled. As the Fermi level rises through the gap, the defect's charge goes from +2 to +1, then 0, then −2. (+2/+1) isn't settled: it comes out 0.26 eV above the valence-band top and 2.77 eV below the conduction-band bottom, but would move towards the trapped hole's level by as much as that one is too deep. The crossing (+2/0) doesn't depend on that, and lies 0.42 eV above the valence-band top. (+1/0) lies 0.58 eV above the valence-band top and 2.46 eV below the conduction-band bottom: its hole traps itself on a pair of S that were 3.26 Å apart. That comes from the closed shell's own orbital, counted from the band edge, which avoids the self-interaction that spreads such a carrier. This level moves with that edge, so HSE06's shift is no part of its depth. This study doesn't try the perfect crystal, which may trap a hole as deeply by itself. (0/−2) lies 1.22 eV above the valence-band top and 1.82 eV below the conduction-band bottom. It takes more than one electron at once (negative U), and there the charge −1 lies 0.11 eV higher.", "At a charge of 0, it has 1 O at 2.00 Å and 4 S at 2.29 to 3.15 Å, where La had 2 O at 2.52 Å and 8 S at 3.03 to 3.29 Å (of which 1 O is now 3.18 Å away and 4 S are now 3.95 to 4.46 Å away), and lies 1.3 Å off the site. At a charge of +2, it has 2 O at 1.96 to 2.05 Å and 3 S at 2.37 to 2.89 Å, where La had 2 O at 2.52 Å and 8 S at 3.03 to 3.29 Å (of which 5 S are now 3.67 to 3.96 Å away), and lies 0.8 Å off the site, and one S atom has moved 1.0 Å towards the defect's site, and two S have formed a bond of 2.12 Å. At a charge of −2, it has 2 O at 2.52 Å and 8 S at 3.05 to 3.48 Å, where La had 2 O at 2.52 Å and 8 S at 3.03 to 3.29 Å. At a charge of +1 the defect has the trapped hole. It is shared by two S, which close from 3.26 to 2.81 Å and hold 42% and 32% of its orbital.", "Formation energy, not settled: 1.81 eV with the Fermi level in mid-gap (1.56 eV at the valence-band top and −1.23 eV at the conduction-band bottom), under the conditions of growth that favour the defect most, with chemical potentials, counted from the elements at 0 K, of −0.60 eV for Ga and −5.19 eV for La, in equilibrium with solid Ga₂S₃ from the Materials Project and solid Ga₂O₃ from the Materials Project. Under the conditions that favour it least, it costs 0.31 eV more. Where the energy is below zero, the defect would form until it had moved the Fermi level.", "At a charge of 0 the defect can capture an electron from the conduction-band bottom, which frees 1.70 eV. Its luminescence isn't settled, since its levels aren't, so these numbers are only for information. The atoms then move, by 5.6 amu^½ Å in mass-weighted distance, and give 1.17 eV to phonons, so the emission peaks at 0.53 eV. Of that relaxation, 0.19 eV is the correction for the cell's size, mostly for the ions' polarisation beyond it. The motion and its forces are only those within the cell. By the forces that set off that motion, the phonons' mean energy is 29 meV, and so the Huang–Rhys factor is 40. That makes the band 0.44 eV wide at half its height in the cold, and 0.61 eV at 300 K. The two states' parabolas cross 0.06 eV up, which is the classical barrier to capture without light. Any error in HSE06's gap passes into these energies. This capture is at the level (0/−1), 1.34 eV above the valence-band top and 1.70 eV below the conduction-band bottom. That isn't among the levels above, since the state at a charge of −1 misses being stable by 0.11 eV where it comes nearest. In that state, with one unpaired electron and 52% of the atoms' spin on one Ga, it has 1 O at 2.16 Å and 4 S at 2.44 to 3.13 Å, where La had 2 O at 2.52 Å and 8 S at 3.03 to 3.29 Å (of which 1 O is now 3.01 Å away and 4 S are now 3.67 to 4.15 Å away), and lies 0.9 Å off the site.", "At a charge of +2 at least one starting structure didn't settle, or rearranged the whole cell, and is left out. Much of the conduction-band bottom lies on La, whose 4f levels r²SCAN misplaces, so the defect's levels are less sure than usual.", "The remaining notes are on the crystal's structure and ground state.", "The crystal lies 13 meV per atom above another structure of this formula, one built by analogy with a form of LaGaOSe₂, in space group Pca2_1."], "on_the_method": {"known_error": "This sort of defect wasn't checked systematically, but donors' levels deeper than 0.1 eV were 0.4 eV from measured ones on average, and anion vacancies' 0.6 eV; formation energies were 0.5 eV off for Schottky and Frenkel pairs, nearly all in halides, and a like calculation of neutral oxygen vacancies was 0.8 eV off."}}, "run_times": {"this_property": ["Our DFT code, r²SCAN single point (20 atoms, 24 k-points): 19 s on 4 vCPUs (Intel Xeon).", "Our DFT code, HSE06 single point with band energies (20 atoms, 24 k-points, bands at 3 k-points): 2.1 min on 16 vCPUs (AMD EPYC).", "Our DFT code, r²SCAN single point with band energies (20 atoms, 64 k-points, bands at 4 k-points): 35 s on 4 vCPUs (Intel Xeon).", "Our DFT code, r²SCAN DFPT Γ-point phonons, permittivity and Born charges with their ground state (20 atoms, 48 k-points, further k-points of its own for the field's response): 75 s on 16 vCPUs (AMD EPYC).", "pydefect, finite-size charge corrections, 31 runs: 2 to 6 s each on 4 vCPUs, summing to 84 s.", "Its runs, timed or not, include those on the perfect crystal, and any on an element, but not those behind its hull of competing phases."]}}